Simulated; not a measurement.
{"formula": "HoAgTe2", "space_group": "P-42_1m", "property": "electric field gradients and quadrupole couplings", "method": {"name": "r²SCAN+rVV10", "program": "our DFT code", "known_error": "In our tests on 74 crystals, 83 quadrupole couplings of various elements lay typically 10% from the measured ones, and within 25% four times in five, though small ones can be far off."}, "notes": ["The gradients are for atoms at rest. Vzz is the tensor's principal value of largest size.", "Spin–orbit coupling is left out, which can move the gradients at and beside Te. In our tests it moved some heavy elements' by next to nothing, and Bi's in Bi₂Se₃ by over half.", "The remaining notes are on the crystal's structure and ground state.", "Ho is calculated as trivalent, with its 4f electrons held in the core, so their moment and levels are left out. Its PAW file is pslibrary's, regenerated with an added f projector that was set by agreement with VASP.", "r²SCAN+rVV10 puts Cu's and Ag's filled d levels too high, so such a compound's gap is typically 0.6 to 1.1 eV too narrow, and can close.", "The ground state's values with spin–orbit coupling are our DFT code's without it, plus the changes that VASP finds in r²SCAN, since our DFT code can't add it with our PAW files that hold 4f electrons in the core."], "caution": "Some of these results are doubtful; see the notes after them.", "structure": {"cell": {"a": 7.072, "c": 4.604}, "sites": [["Ag", "2a", 0, 0, 0], ["Ho", "2c", 0, 0.5, 0.1961], ["Te", "4e", 0.2028, 0.7028, 0.7096]], "relaxed_in": "r²SCAN+rVV10", "starting_structure": "a calculated one from the Materials Project"}, "values": {"sites": {"Ag": {"Vzz_1e21_V_per_m2": 4.4, "asymmetry": 0.0, "Vzz_axis": "along c"}, "Ho": {"Vzz_1e21_V_per_m2": null}, "Te": {"Vzz_1e21_V_per_m2": 12.3, "asymmetry": 0.9}}}, "ground_state": {"method": "r²SCAN+rVV10", "program": "our DFT code", "energy_above_hull_meV_per_atom": 0, "magnetic_order_without_4f_moments": "none"}, "notes_on_the_results": {"notes": ["In 10²¹ V/m², Vzz comes out as −2.19 (asymmetry 0.75) at Ho. That isn't given as a value, since the 4f electrons are frozen as a round shell, which leaves out their own gradient.", "By Löwdin's projections, Ag's d orbitals hold 9.89 electrons, and dxy + dx²−y² − (dxz + dyz)/2 − dz² is −0.02, with z along the axis of Vzz. These counts move charge from anions to cations, so they compare only between sites with like neighbours, and to about 0.03 electron. A positive imbalance makes Vzz more positive, but uneven p orbitals, which aren't counted, often outweigh it.", "Where the asymmetry is near 1, Vzz's sign and axis say little.", "The remaining notes are on the crystal's structure and ground state.", "Learned potentials relaxed some other structures of this formula and put them higher, and DFT didn't calculate them, so one may still be lower."]}, "run_times": {"this_property": ["Our DFT code, r²SCAN+rVV10 single point with electric field gradients (8 atoms, 160 k-points): 18 s on 4 vCPUs (AMD EPYC).", "Our DFT code, r²SCAN+rVV10 single point (8 atoms, 160 k-points): 32 s on 4 vCPUs (AMD EPYC).", "Together these used 3.3 vCPU-minutes."]}}